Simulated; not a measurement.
{"formula": "BiCuP2Se6", "space_group": "R-3", "property": "refractive index and optical absorption", "method": {"name": "r²SCAN with spin–orbit coupling, by independent particles, with the shift that would give HSE06's gap without the coupling, and without excitons, local fields or phonons", "program": "dft", "known_error": "In our tests it missed 15 measured gaps of compounds of Tl, Pb or Bi by 0.4 eV on average, mostly too low, and eight refractive indices were 4% too high."}, "notes": ["Each transition is smeared by 0.1 eV, which limits how well an onset is placed.", "Local fields would lower the index and the absorption most for light polarised perpendicular to its layers. In our tests on four layered semiconductors, that index less the one within the layers was 0.2 to 0.6 too high, so a large birefringence may be half the real one, and a small one many times too small or of the wrong sign.", "The remaining notes are on the crystal's structure and ground state.", "r²SCAN+rVV10 puts Cu's and Ag's filled d levels too high, so such a compound's gap is typically 0.6 to 1.1 eV too narrow, and can close.", "With spin–orbit coupling a gap in r²SCAN+rVV10 is usually too narrow, so it needn't be nearer the real one than the gap without."], "caution": "Some of these results are doubtful; see the notes after them.", "structure": {"cell": {"a": 6.569, "c": 40.469}, "sites": [["Bi", "6c", 0, 0, 0.0909], ["Cu", "6c", 0, 0, 0.3837], ["P", "6c", 0, 0, 0.2205], ["P", "6c", 0, 0, 0.2765], ["Se", "18f", 0.0059, 0.3544, 0.3723], ["Se", "18f", 0.0093, 0.6245, 0.1272]], "relaxed_in": "r²SCAN+rVV10", "starting_structure": "a calculated one from the Open Quantum Materials Database"}, "values": {"refractive_index_at_long_wavelengths": 3.13, "electronic_permittivity": 9.78, "refractive_index_at_589_nm": 4.23, "refractive_index_at_589_nm_by_polarisation": {"across c": 4.54, "along c": 3.53}, "birefringence_at_long_wavelengths": 0.522, "birefringence_at_589_nm": 1.01, "abbe_number": null, "onset_of_direct_absorption_at_1_per_μm_eV": 1.92, "onset_above_band_gap_eV": 0.22, "onset_of_direct_absorption_at_10_per_μm_eV": 2.15, "direct_absorption_at_589_nm_per_μm": 6.5, "efficiency_of_an_ideal_solar_cell_0.5_μm_thick_by_direct_absorption_percent": 20.7}, "ground_state": {"method": "r²SCAN+rVV10", "program": "dft", "energy_above_hull_meV_per_atom": 5, "magnetic_order": "none"}, "notes_on_the_results": {"notes": ["Every transition is moved up by 0.55 eV, which without the coupling would make the least direct gap 2.17 eV, as in HSE06. The coupling narrows r²SCAN's least direct gap by 0.25 eV, to 1.36 eV, which the shift makes 1.91 eV. It narrows r²SCAN's band gap by 0.24 eV, and the same change turns the 1.94 eV in HSE06 into 1.70 eV.", "The absorption at 589 nm is rough: near that height above the edge, a sum on this k-mesh without the coupling is up to 30% off the converged absorption. The absorption that is given below without the coupling is the converged one.", "Some polarisation reaches 1 per μm at 1.91 eV, and at 2.01 eV all of them do, a spread of 0.10 eV. By axis, it is first reached at 1.91 eV across c and 2.01 eV along c.", "Up to 9 eV, the mean ε₂, smoothed, has peaks of 9.2 at 2.6 eV and 13 at 3.9 eV.", "Light of 589 nm lies above the direct gap, so the index there is the real part of a complex one, which we haven't tested and which can change fast with the wavelength. The mean index doesn't rise from 656 nm to 486, where it is 3.79 and 3.77, so it has no Abbe number.", "Sunlight (AM1.5G) offers 22.6 mA/cm² above the band gap of 1.70 eV, of which a film 500 nm thick on a mirror, with no reflection at its front, absorbs 16.2 by direct transitions. With only the radiative loss of a perfect absorber with that gap, a film's efficiency would be 20.7%.", "Without the coupling, by the same functional and shift, absorption would reach 1 per μm at 2.17 eV, which is 0.23 eV above its band gap of 1.94 eV; the spread between polarisations would be 0.13 eV; the index at 589 nm would be 3.57; a film's efficiency would be 16.1%.", "The remaining notes are on the crystal's structure and ground state.", "The ground state's band edges weren't searched for again with spin–orbit coupling, so its gap with that may be too wide."]}, "run_times": {"this_property": ["r²SCAN single point (20 atoms, 25 k-points): 14 s on 4 vCPUs (AMD EPYC).", "r²SCAN single point (20 atoms, 98 k-points): 10 s on 16 vCPUs (AMD EPYC).", "r²SCAN single point with band energies, 3 runs (20 atoms, 25 k-points): from 8 s (bands at 19 k-points) to 14 s (bands at 26 k-points) on 16 vCPUs (AMD EPYC), summing to 32 s.", "HSE06 single point with band energies (20 atoms, 32 k-points, bands at 3 k-points): 64 s on 16 vCPUs (AMD EPYC).", "r²SCAN+SOC single point with band energies (20 atoms, 25 k-points, with a search for the band edges over many further k-points): 37 s on 16 vCPUs (AMD EPYC).", "r²SCAN+SOC single point with independent-particle optics (20 atoms, 50 k-points, 400-point k-mesh for the optics, 184 empty bands): 70 min on 16 vCPUs (AMD EPYC).", "r²SCAN single point with independent-particle optics (20 atoms, 50 k-points, 400-point k-mesh for the optics, 92 empty bands): 1.8 min on 16 vCPUs (AMD EPYC).", "r²SCAN single point with independent-particle optics (20 atoms, 49 k-points, 92 empty bands): 15 min on 4 vCPUs (AMD EPYC).", "Together these used 21 vCPU-hours."]}}